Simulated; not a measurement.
{"material": "amorphous Si₉₂Ca₈ oxynitride with 28% N", "family": "silicate glasses and oxynitrides", "design": {"base": "Si", "second": "Ca", "second_percent": 8, "third": null, "third_percent": 0, "fourth": null, "fourth_percent": 0, "nitrogen": 28}, "nominal_atomic_percent": {"Ca": 2.98, "N": 17.57, "O": 45.18, "Si": 34.27}, "method": "One cell of this glass, which learned potentials quenched from the melt and DFT then relaxed. One cell's values scatter about the glass's. Springs kept the hot anions from pairing. So fast a quench leaves more disorder than a real glass has, and the composition may really crystallise or unmix. VASP then calculated the cells in r²SCAN+rVV10 at one k-point, without spin. A learned potential proposes how the ions follow a strain or a field, and directions in which it slides are pinned. That can leave one cell's modulus a fifth too high. The moduli are Voigt's averages, an upper bound. Neighbours are counted within 1.32 times the cation's usual distance to its three nearest anions, and their means are over the cations. The mean bond length averages each kind of bond's median. The formation energy is from the elements' crystals and molecules, with no correction. The electrons' responses are plain r²SCAN's. The spectrum is of independent electrons on a finer mesh, with the empty bands raised by HSE06's shift. Tauc's line is fitted where α is 30,000 to 200,000 per cm, and no gap is given where it ends well below the cells' lowest transitions. The index is at 633 nm, from ε∞ in a finite field, with that spectrum's dispersion.", "check_against_measurements": {"summary": "Against measurements on dense films and bulk glasses of oxides and oxynitrides, this method's mean error, and its root-mean-square error in a change, were: density 1% low and 5% (45 cases); Young's modulus 18% low and 21% (29 cases); index 1% high and 3% (34 cases); dielectric constant κ 3% low and 37% (76 cases); Tauc gap 13% low and 23% (31 cases, and 1 with no value). Over amorphous materials of all sorts, they were 1% high and 2% for 50 bond lengths, and 1% high and 13% for 53 coordination numbers. No formation energy or thermal conductivity was compared.", "properties": {"density": {"bar": "met", "least_change_taken_as_resolved": "12%"}, "Young's modulus": {"bar": "missed, with an error in a change of 21% (23% among films), against a bar of 11% and 64% for predicting no change", "least_change_taken_as_resolved": "26%"}, "refractive index": {"bar": "missed, with an error in a change of 4.1% among films, against a bar of 3.5% and 19% for predicting no change", "least_change_taken_as_resolved": "7%"}, "dielectric constant κ": {"bar": "missed, with an error in a change of 37% (45% among films), against a bar of 15% and 90% for predicting no change", "least_change_taken_as_resolved": "57%"}, "Tauc gap": {"bar": "missed, with an error in a change of 23%, against a bar of 9% and 39% for predicting no change", "least_change_taken_as_resolved": "26%"}, "mean bond length": {"bar": "missed, with an error in a change of 2.7% among films, against a bar of 2% and 22% for predicting no change", "least_change_taken_as_resolved": "4%"}, "mean coordination number": {"bar": "missed, with an error in a change of 13% (15% among films), against a bar of 10% and 69% for predicting no change", "least_change_taken_as_resolved": "17%"}}}, "atoms_in_the_cell": {"Ca": 3, "N": 18, "O": 46, "Si": 35}, "density_g_per_cm3": 2.474, "youngs_modulus_gpa": 100.189, "mean_coordination": 4.132, "mean_bond_length_angstrom": 1.74, "formation_energy_ev_per_atom": -2.383, "static_dielectric_constant": 5.51, "refractive_index": 1.622, "tauc_gap_ev": 5.423, "bulk_modulus_gpa": 68.195, "shear_modulus_gpa": 39.912, "electronic_dielectric_constant": 2.587, "hse06_gap_between_levels_at_gamma_ev": 4.335, "failures": [], "structure_from_the_learned_potential": {"cubic_cell_side_angstrom": 11.202, "positions_angstrom": {"Ca": [[9.294, 5.219, 3.095], [8.643, 7.114, 10.899], [8.723, 10.775, 5.378]], "N": [[9.386, 2.646, 11.127], [5.061, 0.313, 5.794], [3.752, 1.242, 3.991], [5.496, 2.819, 9.233], [1.979, 8.881, 7.885], [9.262, 9.9, 3.467], [5.264, 1.197, 0.472], [0.97, 1.408, 4.211], [8.258, 7.137, 3.835], [0.418, 6.799, 9.069], [0.671, 1.956, 7.073], [11.16, 5.315, 7.059], [1.59, 3.923, 8.857], [8.215, 3.247, 2.391], [11.014, 10.635, 6.655], [3.067, 1.949, 10.251], [10.141, 0.116, 1.016], [2.208, 10.904, 5.889]], "O": [[8.826, 5.266, 0.803], [2.378, 3.398, 2.869], [7.844, 3.703, 4.922], [7.228, 8.098, 9.126], [9.382, 1.668, 4.263], [3.831, 9.66, 4.163], [10.974, 9.493, 9.249], [8.873, 8.694, 1.369], [1.887, 4.082, 0.27], [0.575, 1.92, 10.858], [1.961, 7.674, 2.655], [0.868, 6.06, 4.6], [8.715, 9.745, 7.838], [9.984, 7.895, 6.968], [6.826, 3.667, 0.156], [8.235, 2.9, 8.749], [10.813, 3.839, 4.519], [5.262, 3.263, 5.081], [10.567, 7.402, 2.84], [3.464, 10.508, 11.196], [8.966, 6.618, 8.648], [0.735, 5.383, 2.172], [10.96, 2.543, 2.154], [7.485, 10.969, 1.572], [6.125, 8.518, 4.737], [4.52, 8.569, 9.646], [1.923, 4.059, 6.003], [6.763, 1.428, 4.064], [1.965, 8.469, 10.542], [2.537, 6.215, 7.523], [1.506, 8.252, 5.629], [3.316, 5.602, 1.743], [7.498, 7.596, 6.557], [3.971, 8.089, 0.968], [2.573, 1.141, 1.642], [4.465, 0.474, 8.519], [4.356, 7.199, 3.462], [4.019, 7.805, 6.091], [6.758, 1.33, 7.379], [6.269, 5.823, 5.134], [9.667, 0.646, 8.989], [6.561, 4.116, 7.143], [7.343, 1.195, 10.431], [6.353, 10.003, 10.596], [6.032, 9.907, 7.834], [3.411, 2.589, 7.508]], "Si": [[4.033, 1.998, 8.863], [3.616, 11.034, 4.989], [3.483, 8.929, 10.87], [8.856, 1.804, 9.777], [4.548, 8.294, 4.624], [6.454, 4.288, 5.538], [10.391, 6.605, 7.83], [5.57, 0.175, 7.374], [0.546, 4.775, 5.53], [3.53, 0.88, 0.346], [3.424, 7.157, 2.162], [10.827, 2.342, 3.763], [2.08, 4.553, 1.773], [1.847, 3.048, 7.315], [8.351, 3.723, 0.821], [6.771, 2.835, 8.071], [7.121, 7.243, 5.017], [8.4, 8.045, 7.798], [0.903, 0.824, 5.934], [2.383, 1.79, 3.155], [1.034, 8.423, 9.22], [1.243, 9.634, 6.502], [10.573, 1.673, 0.766], [0.766, 6.717, 3.125], [1.26, 5.491, 8.284], [9.166, 8.279, 3.029], [2.571, 7.659, 6.787], [5.997, 9.137, 9.267], [7.986, 2.499, 3.788], [10.152, 10.472, 8.213], [6.079, 2.408, 10.754], [9.067, 10.39, 1.826], [6.595, 0.078, 0.308], [5.258, 1.676, 4.708], [1.677, 2.975, 10.329]]}}, "structure_relaxed_by_dft": {"cubic_cell_side_angstrom": 11.197, "positions_angstrom": {"Ca": [[9.346, 5.238, 3.068], [8.613, 7.133, 10.91], [8.695, 10.788, 5.384]], "N": [[9.383, 2.654, 11.119], [5.054, 0.311, 5.778], [3.74, 1.245, 3.981], [5.491, 2.811, 9.233], [1.992, 8.872, 7.875], [9.241, 9.918, 3.477], [5.253, 1.207, 0.478], [0.962, 1.413, 4.21], [8.291, 7.121, 3.862], [0.434, 6.8, 9.051], [0.673, 1.936, 7.083], [11.141, 5.302, 7.062], [1.592, 3.914, 8.846], [8.237, 3.268, 2.401], [11.021, 10.622, 6.651], [3.056, 1.938, 10.242], [10.087, 0.125, 0.998], [2.203, 10.887, 5.86]], "O": [[8.845, 5.276, 0.799], [2.374, 3.405, 2.867], [7.83, 3.695, 4.941], [7.217, 8.097, 9.126], [9.368, 1.662, 4.264], [3.85, 9.648, 4.138], [10.986, 9.488, 9.241], [8.854, 8.692, 1.387], [1.866, 4.07, 0.272], [0.569, 1.904, 10.845], [1.99, 7.668, 2.675], [0.827, 6.051, 4.598], [8.717, 9.731, 7.857], [9.968, 7.88, 6.947], [6.831, 3.669, 0.163], [8.229, 2.893, 8.74], [10.79, 3.826, 4.519], [5.245, 3.264, 5.076], [10.585, 7.449, 2.84], [3.47, 10.497, 0.008], [8.973, 6.633, 8.67], [0.73, 5.402, 2.171], [10.963, 2.534, 2.147], [7.45, 10.953, 1.589], [6.156, 8.523, 4.727], [4.512, 8.566, 9.637], [1.906, 4.046, 5.99], [6.753, 1.441, 4.054], [1.976, 8.45, 10.543], [2.542, 6.199, 7.5], [1.519, 8.234, 5.618], [3.317, 5.596, 1.731], [7.479, 7.566, 6.575], [3.994, 8.081, 0.973], [2.56, 1.147, 1.638], [4.462, 0.462, 8.509], [4.394, 7.183, 3.459], [4.038, 7.809, 6.081], [6.742, 1.342, 7.36], [6.257, 5.822, 5.126], [9.658, 0.641, 8.984], [6.549, 4.123, 7.146], [7.341, 1.195, 10.433], [6.348, 10.011, 10.581], [6.034, 9.901, 7.817], [3.411, 2.574, 7.496]], "Si": [[4.03, 1.988, 8.86], [3.614, 11.02, 4.964], [3.489, 8.921, 10.875], [8.855, 1.805, 9.774], [4.578, 8.291, 4.616], [6.435, 4.291, 5.541], [10.387, 6.604, 7.829], [5.562, 0.174, 7.355], [0.523, 4.766, 5.535], [3.519, 0.881, 0.348], [3.447, 7.147, 2.169], [10.81, 2.334, 3.756], [2.068, 4.557, 1.768], [1.848, 3.035, 7.305], [8.359, 3.733, 0.825], [6.76, 2.839, 8.071], [7.133, 7.231, 5.026], [8.391, 8.04, 7.8], [0.904, 0.816, 5.929], [2.367, 1.794, 3.153], [1.05, 8.415, 9.214], [1.249, 9.618, 6.49], [10.561, 1.672, 0.761], [0.771, 6.737, 3.134], [1.264, 5.484, 8.274], [9.164, 8.292, 3.055], [2.59, 7.652, 6.781], [5.987, 9.139, 9.256], [7.981, 2.512, 3.793], [10.158, 10.468, 8.208], [6.073, 2.416, 10.757], [9.038, 10.387, 1.834], [6.58, 0.083, 0.316], [5.242, 1.677, 4.695], [1.666, 2.966, 10.317]]}}, "run_times": ["melt and quench on the learned potential PET-MAD-S 1.6, 6 runs (102 atoms): 6,523 to 6,989 s each on 4 vCPUs (AMD EPYC).", "r²SCAN+rVV10 relaxation in VASP, 6 runs (102 atoms): 207 to 605 s each on 16 vCPUs (AMD EPYC, Intel Xeon).", "r²SCAN response to a field in VASP, 4 runs (102 atoms): 798 to 1,768 s each on 16 vCPUs (AMD EPYC, Intel Xeon).", "r²SCAN+rVV10 force constants in VASP, 4 runs (102 atoms): 510 to 814 s each on 16 vCPUs (AMD EPYC, Intel Xeon).", "r²SCAN+rVV10 elastic constants in VASP, 6 runs (102 atoms): 644 to 1,007 s each on 16 vCPUs (AMD EPYC, Intel Xeon).", "HSE06 levels in VASP, 4 runs (102 atoms): 134 to 164 s each on 16 vCPUs (Intel Xeon).", "r²SCAN optical spectrum in VASP, 4 runs (102 atoms): 416 to 808 s each on 16 vCPUs (AMD EPYC, Intel Xeon)."]}